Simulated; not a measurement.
{"formula": "Ca5Cu2Ir2O12", "space_group": "P1", "property": "Mössbauer parameters", "of": {"nucleus": "193Ir"}, "method": {"name": "r²SCAN", "program": "dft", "known_error": "These runs use the DFT code's usual PAW data, as the ground state did."}, "notes": ["The hyperfine field rests on the calculated magnetic order, leaves out its orbital and dipolar parts, which can be as large, and isn't given as a value. It has hardly been tested at this nucleus, and may be several times off.", "Spin–orbit coupling is left out, which can move the gradients at and beside Ir. In our tests it moved some heavy elements' by next to nothing, and Bi's in Bi₂Se₃ by over half.", "The gradients are those of the magnetic state, whose order, uneven filling of the orbitals or slight distortion can give a site a gradient or an asymmetry that the structure's symmetry forbids.", "The gradient at Ir depends on how its open d shell is filled, which spin–orbit coupling, left out here, can change. In our tests on four salts of Fe with nearly degenerate d orbitals, the splittings were mostly 1.6 to 3 times too large.", "The remaining notes are on the crystal's structure and ground state.", "The magnetic orders were compared without spin–orbit coupling, which is strong on Ir, and can change which is lowest.", "r²SCAN+U can choose the wrong magnetic order, or give one to a crystal that really has none.", "Where Cu is beyond divalent, the gap and the moments can be false: r²SCAN with a U gave both to LaCuO₃, whose films are paramagnetic metals (Wang et al., arXiv:2504.07369, 2025)."], "caution": "The crystal's structure or ground state is in some doubt; see the notes after the results.", "values": {"sites": {"Ir1": {"isomer_shift_mm_per_s": 0.16, "quadrupole_splitting_mm_per_s": 3.2, "Vzz_1e21_V_per_m2": 20.3, "asymmetry": 0.39, "Vzz_axis": "at 16° to its shortest bond (to O)", "contact_hyperfine_field_T": null}, "Ir2": {"isomer_shift_mm_per_s": 0.13, "quadrupole_splitting_mm_per_s": 3.27, "Vzz_1e21_V_per_m2": 20.6, "asymmetry": 0.4, "Vzz_axis": "at 17° to its shortest bond (to O)", "contact_hyperfine_field_T": null}}, "mean_isomer_shift_mm_per_s": 0.14}, "structure": {"cell": {"a": 6.431, "b": 6.493, "c": 6.44, "alpha": 91.56, "beta": 92.22, "gamma": 90.66}, "sites": [["Ca", "1a", 0, 0, 0], ["Ca", "1a", 0.1319, 0.8517, 0.4848], ["Ca", "1a", 0.4975, 0.118, 0.8657], ["Ca", "1a", 0.6449, 0.6181, 0.6958], ["Ca", "1a", 0.7933, 0.4844, 0.2017], ["Cu", "1a", 0.216, 0.4745, 0.7562], ["Cu", "1a", 0.5594, 0.0047, 0.4096], ["Ir", "1a", 0.3872, 0.728, 0.0907], ["Ir", "1a", 0.8876, 0.2338, 0.5974], ["O", "1a", 0.1035, 0.6829, 0.1558], ["O", "1a", 0.1751, 0.1769, 0.7137], ["O", "1a", 0.2962, 0.7676, 0.7924], ["O", "1a", 0.3505, 0.0192, 0.1839], ["O", "1a", 0.4358, 0.4489, 0.9716], ["O", "1a", 0.4942, 0.7128, 0.3826], ["O", "1a", 0.5994, 0.2894, 0.5055], ["O", "1a", 0.6713, 0.7986, 0.0214], ["O", "1a", 0.7823, 0.9493, 0.6369], ["O", "1a", 0.8204, 0.2995, 0.8849], ["O", "1a", 0.9436, 0.1559, 0.3207], ["O", "1a", 0.9768, 0.5267, 0.5626]], "relaxed_in": "r²SCAN+U (U = 3 eV on Cu)", "starting_structure": "a calculated one from the Materials Project"}, "ground_state": {"method": "r²SCAN+U", "program": "dft", "energy_above_hull_meV_per_atom": 86, "magnetic_order": "ferrimagnetic"}, "notes_on_the_results": {"notes": ["The parameters are for atoms at rest. Velocities are for the γ ray of 73 keV. They are calculated without the U, on the structure and in the magnetic order that r²SCAN+U gave. The splitting has the sign of eQVzz, for the ground level's tabulated quadrupole moment Q of +751 mb (Stone, IAEA, INDC(NDS)-0833, 2021). A site's number counts its element's sites in the structure's order.", "At Ir1 the calculation gives a contact hyperfine field of size 60.2 T.", "At Ir2 the calculation gives a contact hyperfine field of size 59.4 T.", "By Löwdin's projections in the DFT code, Ir1's d orbitals hold 6.80 electrons, and dxy + dx²−y² − (dxz + dyz)/2 − dz² is +0.44, with z along the axis of Vzz; Ir2's d orbitals hold 6.82 electrons, and dxy + dx²−y² − (dxz + dyz)/2 − dz² is +0.46, with z along the axis of Vzz. These counts move charge from anions to cations, so they compare only between sites with like neighbours, and to about 0.03 electron. A positive imbalance makes Vzz more positive, but uneven p orbitals, which aren't counted, often outweigh it.", "The isomer shift is against Ir metal, from the density at the nucleus by a straight line that is fitted to the measured shifts of 7 sites. So few sites make the known error itself unsure, and five of them are complex ions, which we calculated in salts of our own choice.", "The remaining notes are on the crystal's structure and ground state.", "Its opposed Cu and Ir moments are equal, as in an antiferromagnet, and it counts as ferrimagnetic only because no symmetry relates their sites.", "The electrons with a U may settle in several states, and this is the lowest that a search found in this cell.", "The crystal has moments on Ir, which has no U, and in our tests on such compounds the gap in r²SCAN+U was typically a third of HSE06's.", "We don't give the band gap with spin–orbit coupling, which is in doubt."]}, "run_times": {"this_property": ["r²SCAN single point with electric field gradients (21 atoms, 144 k-points, spin-polarised): 1.7 min on 16 vCPUs (Intel Xeon).", "r²SCAN single point, 3 runs (21 atoms, spin-polarised): from 32 s (36 k-points) to 1.8 min (144 k-points) on 16 vCPUs (AMD EPYC), summing to 3.9 min.", "Together these used 90 vCPU-minutes."]}}